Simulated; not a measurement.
{"formula": "RaInSb", "space_group": "Pnma", "property": "relaxed structure and formation energy", "method": {"name": "r²SCAN+rVV10", "program": "dft", "known_error": "On compounds with a large volume per atom in our tests, it missed measured formation enthalpies by 0.06 eV per atom and volumes by 1.7% on average."}, "notes": ["A learned potential took the relaxation's first steps, and DFT finished it. No distortion of lower symmetry was looked for, except any that an order of spins or orbitals brings, so the crystal may be unstable against one.", "The values with spin–orbit coupling rest on a further run, with no atom moved. All the others leave it out.", "The hull is built from a list of measured and predicted phases of these elements, in the same method. Most of those were relaxed by a learned potential and then loosely by DFT, which in a few left the potential's cell as it was.", "The states at the Fermi level are averaged over about 0.1 eV.", "The formation energy is relative to bcc Ra, fcc In and rhombohedral Sb.", "Our list of phases has no other structure of this formula, so none was compared.", "Nearly all the compounds of Ra from which the hull is built are copies of like elements' compounds, so a missing competing phase is likelier than usual.", "Radium has no stable isotope, so this crystal is radioactive."], "values": {"formation_energy_eV_per_atom": -0.826, "energy_above_hull_meV_per_atom": 7, "cohesive_energy_eV_per_atom": 3.2, "band_gap_eV": 0.0, "states_at_fermi_level_per_eV_per_atom": 0.06, "unenhanced_sommerfeld_coefficient_mJ_per_K2_per_mol_of_atoms": 0.13, "density_g_per_cm3": 6.66, "volume_Å3_per_atom": 38.45, "magnetic_order": "none", "formation_energy_with_spin_orbit_eV_per_atom": -0.832, "band_gap_with_spin_orbit_eV": 0.0, "states_at_fermi_level_with_spin_orbit_per_eV_per_atom": 0.06, "dimensions_of_bonding": 3, "is_polar": false, "nearest_neighbours_Å": {"In–Sb": 2.93, "Ra–Sb": 3.5}, "neighbours": {"Ra": "5 Sb (1 at 3.50, 2 at 3.58 and 2 at 3.64 Å) and 6 In at 3.88 to 4.29 Å", "In": "2 Sb at 2.93 and 3.04 Å, 2 In at 3.02 Å and 6 Ra at 3.88 to 4.29 Å", "Sb": "2 In at 2.93 and 3.04 Å (141° apart) and 5 Ra (1 at 3.50, 2 at 3.58 and 2 at 3.64 Å)"}, "lowest_mixture_of_other_formulas": [{"formula": "Ra5In4Sb6", "space_group": "Pmmn", "share_of_atoms": 0.556, "formation_energy_eV_per_atom": -0.864, "structure_is_by_analogy": true}, {"formula": "Ra3InSb3", "space_group": "Cmce", "share_of_atoms": 0.259, "formation_energy_eV_per_atom": -1.02, "structure_is_by_analogy": true}, {"formula": "RaIn4", "space_group": "I4/mmm", "share_of_atoms": 0.185, "formation_energy_eV_per_atom": -0.476, "structure_is_by_analogy": true}], "energy_above_that_mixture_meV_per_atom": 7}, "structure": {"cell": {"a": 8.495, "b": 5.353, "c": 10.147}, "sites": [["Ra", "4c", 0.1305, 0.25, 0.1645], ["In", "4c", 0.4925, 0.25, 0.9317], ["Sb", "4c", 0.1601, 0.25, 0.8207]], "relaxed_in": "r²SCAN+rVV10", "before_relaxation": {"source": "a guess, made by putting other elements into another crystal's structure, with its cell estimated from like compounds, by learned potentials and a fit to DFT's volumes", "space_group": "Pnma", "cell": {"a": 8.587, "b": 5.335, "c": 10.403}, "sites": [["Ra", "4c", 0.1288, 0.25, 0.159], ["In", "4c", 0.4953, 0.25, 0.9305], ["Sb", "4c", 0.1639, 0.25, 0.8179]]}}, "notes_on_the_results": {"notes": ["The relaxed crystal is itself among the listed phases, one built by analogy with a form of BaInSb.", "No moments survive from a start with parallel spins.", "It has no gap, as the valence and conduction bands overlap, by at least 0.21 eV.", "With spin–orbit coupling it has no gap, as the valence and conduction bands overlap by at least 0.18 eV. Without it there is none, as they overlap by at least 0.21 eV. The two overlaps come from different k-points, so a change in them needn't all be the coupling's."]}, "run_times": {"relaxation_and_ground_state": ["The learned potential PET-MAD, first guess at the structure, which DFT may not use (12 atoms): 12 s on 4 vCPUs (AMD EPYC).", "r²SCAN+rVV10 single point, 2 runs (12 atoms): 31 s (72 k-points, light settings) and 2.4 min (24 k-points, spin-polarised) on 4 vCPUs (Intel Xeon).", "r²SCAN+rVV10 single point (12 atoms, 72 k-points, spin-polarised, light settings): 22 s on 16 vCPUs (Intel Xeon).", "r²SCAN+rVV10 relaxation, 2 runs (12 atoms): 67 s (200 k-points, 3 steps) and 3.0 min (90 k-points, 10 steps) on 16 vCPUs (Intel Xeon).", "r²SCAN+rVV10 single point with band energies, 3 runs (12 atoms, 108 k-points): from 13 s (bands at 45 k-points) to 30 s (bands at 23 k-points) on 16 vCPUs, summing to 62 s.", "r²SCAN+rVV10 single point with density of states (12 atoms, 54 k-points, 432-point k-mesh for the density of states): 33 s on 16 vCPUs (Intel Xeon).", "r²SCAN+rVV10+SOC single point with density of states (12 atoms, 54 k-points, 432-point k-mesh for the density of states): 11 min on 16 vCPUs (Intel Xeon).", "r²SCAN+rVV10+SOC single point with band energies (12 atoms, 54 k-points, bands at 15 k-points): 3.6 min on 16 vCPUs (Intel Xeon).", "Together these used 5.6 vCPU-hours."]}}